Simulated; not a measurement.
{"title": "Dissociative adsorption, on bare anatase TiO₂(101): SiCl₄ dissociates at its bond to Cl", "sort": "dissociative adsorption", "process": "Steps of this sort occur in chemical vapour and atomic layer deposition. These molecules and this surface are one of many combinations that were calculated for comparison, and need not be a working process.", "equation": "SiCl₄ → SiCl₃* + Cl*", "notation": "A star marks what is bound to the surface.", "surface": "bare anatase TiO₂(101)", "molecules": ["SiCl₄, silicon tetrachloride"], "series": [{"series": "on several surfaces: SiCl₄ dissociates at its bond to Cl", "what_changes": "the surface", "here": "bare anatase TiO₂(101)"}, {"series": "on bare anatase TiO₂(101): MCl₄ dissociates at its bond to Cl", "what_changes": "the central atom M", "here": "Si"}, {"series": "on bare anatase TiO₂(101): a precursor of Si dissociates at its bond to Cl", "what_changes": "the rest of the precursor", "here": "SiCl₄"}], "method": {"slab": "The slab was cut from the bulk crystal, with 4 corrugated layers, of which the lowest is held. Its back is bare and relaxed. The cell has r²SCAN+rVV10's own lattice constants. For this record DFT relaxed all but the 36 held atoms of the slab's 144 (Ti₄₈O₉₆), in a periodic cell of 11.33 by 10.25 Å at 90° (1.16 nm²) that is 30 Å high. Any DFT that went into making the slab beforehand, as for its lattice constants, was done in our DFT code, another plane-wave PAW code.", "dft": "Plane-wave PAW DFT in VASP 6.6.1, with a cutoff of 500 eV, the Γ point alone, Gaussian smearing of 0.01 eV and a dipole correction. Each gas is one molecule in a box, at the same cutoff. The PAW datasets are VASP's Cl_h, O_GW_new, Si and Ti_sv_GW, whose projectors are applied in real space on slabs. Structures were converged on r²SCAN+rVV10's own forces, to 0.03 eV/Å unless a doubt says otherwise, by our optimiser, in which a learned potential only chooses the next point. Each energy is then a single point from a fresh start, with its total moment held at a whole number. Where a closed shell on a slab had orbitals that polarise easily, or a narrow gap, a start with opposed moments was tried too, and a triplet if that won, if the gap was narrow or, in r²SCAN+rVV10, if one atom had filled and empty levels close together. A molecule with a small gap was tried at other total moments. Other methods began from r²SCAN+rVV10's moments, and on a slab kept an open shell's total. The lowest state is given, and that search can miss a lower one. The values in HSE06-D3(BJ), rev-vdW-DF2 and RPBE are such single points on r²SCAN+rVV10's structures, and not those methods' own minima or saddles. RPBE has no dispersion term, so can put a state that dispersion binds, as it does a large adsorbed molecule, far too high. Short launches in RPBE start each run, seed its spins, and print the charges of r²SCAN+rVV10's orbitals, which they then hold still. Their energies and forces, of which VASP can warn, aren't used.", "search": "Paths were searched with the potential PET-MAD (PET-MAD-S 1.6, learned from r²SCAN without spin), with D3(BJ) added. From 10 choices of reacting atoms it relaxed 196 poses with the bonds half made, tried to climb from 18 of them to saddles, and drove the bonds from 20 other starts, and found 16 paths, repeats included. The choices were of these sorts: with the molecule's Si brought to an O atom bonded to two Ti, and its Cl to a Ti atom bonded to five O, across the bond between those; with the molecule's Si brought to an O atom bonded to two Ti, and its Cl to a Ti atom bonded to five O; with the molecule's Si brought to an O atom bonded to three Ti, and its Cl to a Ti atom bonded to five O, across the bond between those; with the molecule's Si brought to an O atom bonded to three Ti, and its Cl to a Ti atom bonded to five O. A second learned potential made 75 further searches for saddles and relaxed 200 poses of the adsorbed gas. 3 of the lowest paths were then tried in DFT. Each saddle has a negative curvature in DFT, and was followed down on both sides. A lower path, or another reaction altogether, may exist. Any barrier between the gas and the path's start wasn't searched for in DFT.", "zero_point_terms": "They are harmonic, from the vibrations of 12 atoms at and around the reacting bonds, with all the others held. Each is for r²SCAN+rVV10's own states, and needn't suit a method whose value is between others. DFT's are from central differences of 0.03 Å, which soften the turning of an X–H, so that a free H₂'s or HF's reads up to about 200i cm⁻¹. "}, "known_errors": ["This sort of step missed our check against measurements. Against 2 measured activation energies of water's and methanol's sticking on Si(001), with zero-point terms added, r²SCAN+rVV10 was off by 0.45 eV on average (123% of their mean size), and too low in each. On the same structures the error was 0.27 eV (74%) in HSE06-D3(BJ), 0.33 eV (92%) in rev-vdW-DF2, 0.15 eV (40%) in RPBE. An apparent activation energy of sticking is only a rough measure of the saddle's energy from the gas. No precursor was checked. These checks, and any counts of repeated searches, are from calculations in our DFT code, another code. On our DFT code's structures for 81 cases, VASP's barriers and energies differed from that code's by a mean 0.016 eV in r²SCAN+rVV10 (1.4% of their mean size), by 0.009 eV or less in HSE06-D3(BJ) and RPBE (under 1%), and by 0.031 eV in rev-vdW-DF2 (3%). In the 38 quickest of 64 cases that were repeated whole, r²SCAN+rVV10's values differed by a median 0.013 eV (1%). But three of those searches ended with another path or site, and had values up to fourfold, or 1.5 eV, apart.", "In 97 random steps of this kind, searched with one potential, a second search with twice the tries found a path more than 0.1 eV lower, or one with no barrier, in 16, where barriers averaged 0.9 eV. Three slower ones hadn't ended, and neither search can find a mechanism that wasn't among its routes.", "In our DFT code, a finer k-mesh moved barriers and reaction energies by under 0.01 eV on average (under 1%), and by 0.17 eV at most.", "Energies are electronic ones, extrapolated to no smearing, with no zero-point, thermal or entropy terms and no spin–orbit coupling. They hold for this slab and coverage, and the slab's size wasn't varied for this case."], "doubts": ["Some of these results are doubtful; see the notes after them."], "reacting_bonds": {"site_and_mechanism": "with the molecule's Si brought to an O atom bonded to two Ti, and its Cl to a Ti atom bonded to five O, across the bond between those", "bonds_to_form": ["Si145–O139", "Cl147–Ti133"], "bonds_to_break": ["Si145–Cl147"], "bonds_free_to_break_or_stay": ["O139–Ti133"]}, "outcome": "One saddle was found on the path.", "values": [{"quantity": "barrier", "definition": "The energy of the saddle less that of the adsorbed complex. The path itself starts 0.11 eV above the latter, and no barrier between those two was calculated.", "eV": {"r²SCAN+rVV10": 0.29, "HSE06-D3(BJ)": 0.25, "rev-vdW-DF2": 0.26, "RPBE": 0.45}, "agreement": "The slab's 3 methods with dispersion span 0.04 eV, or 14% of r²SCAN+rVV10's value.", "zero_point_term_to_add_eV": {"r²SCAN+rVV10": -0.02}}, {"quantity": "saddle's energy from the gas", "definition": "The energy of the saddle less that of the reactants apart. It's negative where the saddle lies below the gas's level.", "eV": {"r²SCAN+rVV10": -0.38, "HSE06-D3(BJ)": -0.58, "rev-vdW-DF2": -0.29, "RPBE": 0.82}, "agreement": "The slab's 3 methods with dispersion agree on the sign, and span 0.29 eV, or 76% of r²SCAN+rVV10's value. RPBE, without dispersion, has the opposite sign to r²SCAN+rVV10.", "zero_point_term_to_add_eV": {"r²SCAN+rVV10": 0.0}}, {"quantity": "reverse barrier", "definition": "The energy of the saddle less that of the path's end.", "eV": {"r²SCAN+rVV10": 1.25, "HSE06-D3(BJ)": 1.2, "rev-vdW-DF2": 1.06, "RPBE": 0.71}, "agreement": "The slab's 3 methods with dispersion span 0.19 eV, or 15% of r²SCAN+rVV10's value.", "zero_point_term_to_add_eV": {"r²SCAN+rVV10": -0.02}}, {"quantity": "largest rise", "definition": "Each method's own largest rise from one state to a later one, between the reactants and the products, among the states that it calculated. In r²SCAN+rVV10 it's from the adsorbed complex to the saddle.", "eV": {"r²SCAN+rVV10": 0.29, "HSE06-D3(BJ)": 0.25, "rev-vdW-DF2": 0.26, "RPBE": 0.82}, "agreement": "The slab's 3 methods with dispersion span 0.04 eV, or 14% of r²SCAN+rVV10's value.", "zero_point_term_to_add_eV": {"r²SCAN+rVV10": -0.02}}, {"quantity": "adsorption energy", "definition": "The energy of the adsorbed complex less that of the reactants apart. It's negative where the gas binds, before it reacts. Places near the reacting sites were searched, and DFT also began from the lowest pose of a separate search over the whole face.", "eV": {"r²SCAN+rVV10": -0.67, "HSE06-D3(BJ)": -0.83, "rev-vdW-DF2": -0.55, "RPBE": 0.37}, "agreement": "The slab's 3 methods with dispersion agree on the sign, and span 0.28 eV, or 42% of r²SCAN+rVV10's value. RPBE, without dispersion, has the opposite sign to r²SCAN+rVV10.", "zero_point_term_to_add_eV": {"r²SCAN+rVV10": 0.02}}, {"quantity": "reaction energy", "definition": "The energy of the path's end less that of the reactants apart. It's negative where the step releases energy. The product is the minimum in which this path ends, and may not be the lowest.", "eV": {"r²SCAN+rVV10": -1.63, "HSE06-D3(BJ)": -1.78, "rev-vdW-DF2": -1.35, "RPBE": 0.11}, "agreement": "The slab's 3 methods with dispersion agree on the sign, and span 0.43 eV, or 26% of r²SCAN+rVV10's value. RPBE, without dispersion, has the opposite sign to r²SCAN+rVV10.", "zero_point_term_to_add_eV": {"r²SCAN+rVV10": 0.02}}], "rate_constants": {"about": "log₁₀ of rates in s⁻¹ over one saddle at one site, by harmonic transition-state theory. Each takes its method's energies, and r²SCAN+rVV10's quantum vibrations of the atoms that the zero-point terms cover, with those under 50 cm⁻¹ raised to that. The spread is that of the methods with dispersion. It isn't the whole error, since tunnelling, other paths, anharmonic motion and the other atoms' entropy are left out. None is given where a barrier is too low for the theory, or from a molecule that the method binds by under 3kT. They haven't been checked against measurements, and aren't rates of growth or etching.", "tables": [{"of": "From the gas over the saddle. It's for a free site and an ideal gas at 1 Torr, and holds while adsorbed molecules mostly desorb again. None is given where they would mostly fill the site.", "rates": [{"celsius": 100, "log10_per_second": {"r²SCAN+rVV10": null, "HSE06-D3(BJ)": null, "rev-vdW-DF2": 4.1, "RPBE": -10.8}}, {"celsius": 200, "log10_per_second": {"r²SCAN+rVV10": 4.4, "HSE06-D3(BJ)": null, "rev-vdW-DF2": 3.5, "RPBE": -8.3}}, {"celsius": 300, "log10_per_second": {"r²SCAN+rVV10": 3.9, "HSE06-D3(BJ)": null, "rev-vdW-DF2": 3.1, "RPBE": -6.7}}, {"celsius": 400, "log10_per_second": {"r²SCAN+rVV10": 3.5, "HSE06-D3(BJ)": null, "rev-vdW-DF2": 2.9, "RPBE": -5.5}}]}, {"of": "From the adsorbed complex over the saddle. The molecule can desorb instead, so this doesn't rank gases by how readily they react.", "rates": [{"celsius": 100, "log10_per_second": {"r²SCAN+rVV10": 8.3, "HSE06-D3(BJ)": 8.9, "rev-vdW-DF2": 8.7, "RPBE": null}, "spread_in_decades": 0.6}, {"celsius": 200, "log10_per_second": {"r²SCAN+rVV10": 9.1, "HSE06-D3(BJ)": 9.6, "rev-vdW-DF2": 9.4, "RPBE": null}, "spread_in_decades": 0.5}, {"celsius": 300, "log10_per_second": {"r²SCAN+rVV10": 9.6, "HSE06-D3(BJ)": 10.0, "rev-vdW-DF2": 9.9, "RPBE": null}, "spread_in_decades": 0.4}, {"celsius": 400, "log10_per_second": {"r²SCAN+rVV10": 10.0, "HSE06-D3(BJ)": 10.3, "rev-vdW-DF2": 10.2, "RPBE": null}, "spread_in_decades": 0.3}]}, {"of": "Backwards from the path's end over the saddle.", "rates": [{"celsius": 100, "log10_per_second": {"r²SCAN+rVV10": -3.8, "HSE06-D3(BJ)": -3.2, "rev-vdW-DF2": -1.2, "RPBE": 3.5}, "spread_in_decades": 2.6}, {"celsius": 200, "log10_per_second": {"r²SCAN+rVV10": -0.3, "HSE06-D3(BJ)": 0.2, "rev-vdW-DF2": 1.8, "RPBE": 5.5}, "spread_in_decades": 2.1}, {"celsius": 300, "log10_per_second": {"r²SCAN+rVV10": 2.1, "HSE06-D3(BJ)": 2.5, "rev-vdW-DF2": 3.7, "RPBE": 6.8}, "spread_in_decades": 1.6}, {"celsius": 400, "log10_per_second": {"r²SCAN+rVV10": 3.7, "HSE06-D3(BJ)": 4.0, "rev-vdW-DF2": 5.1, "RPBE": 7.8}, "spread_in_decades": 1.4}]}]}, "notes": ["A separate search over sites and conformers found no product of this equation alone that lies more than 0.05 eV below this path's.", "HSE06-D3(BJ)'s exact exchange is on VASP's coarser grid (PRECFOCK = Fast). "], "states": {"about": "All of these are r²SCAN+rVV10's, unless a key names another method. An atom's number is its place in the cell, and a bonded neighbour is any atom within about 1.3 times the sum of the covalent radii, which at a saddle can be a mere contact. Energies count from the surface before the step, with any arriving gas far away. An imaginary wavenumber is from DFT's curvature along a direction that the optimiser's model gave, so its size is roughly a lower limit. A slab's gap and edges are those of the whole thin slab at its k-points, surface states and underside included, so they aren't the material's own. Where a molecule has no bound empty level, its LUMO is a state of its box. The dipole is the whole cell's, and is positive where its positive end is on top. Bader's charges are from VASP's smooth valence density, in basins that critic2 found, and in tests lay up to 0.23 e from those of our DFT code (about 6% of Si's, and 10% of H's). ", "in_order": [{"state": "the surface before the step", "is": "a minimum", "lengths_Å": {"O139–Ti133": 1.82}, "bonded_neighbours_Å": {"Ti133": "O109 1.77, O139 1.82, O128 1.97, O127 1.97, O123 2.03", "O139": "Ti133 1.82, Ti115 1.83"}, "bader_charges_e": {"Ti133": 2.27, "O139": -1.03}, "gap_eV": {"r²SCAN+rVV10": 2.89, "HSE06-D3(BJ)": 4.04}, "band_edges_from_the_vacuum_eV": {"r²SCAN+rVV10": {"highest_filled": -7.85, "lowest_empty": -4.97}, "HSE06-D3(BJ)": {"highest_filled": -8.58, "lowest_empty": -4.54}}, "dipole_e_Å": 0.0}, {"state": "the arriving gas", "is": "a molecule of SiCl₄", "lengths_Å": {"Si145–Cl147": 2.02}, "bonded_neighbours_Å": {"Si145": "Cl147 2.02, Cl149 2.02, Cl148 2.02, Cl146 2.02", "Cl147": "Si145 2.02"}, "bader_charges_e": {"Si145": 2.91, "Cl147": -0.73}, "homo_lumo_gap_eV": {"r²SCAN+rVV10": 7.12, "HSE06-D3(BJ)": 7.92}}, {"state": "the adsorbed complex", "is": "a minimum off the path, the lowest that was found with the gas whole, which may lie at another site", "energy_eV": -0.67, "lengths_Å": {"Si145–Cl147": 2.04, "Cl149–Ti133": 3.02, "Cl147–Ti136": 3.02}, "bonded_neighbours_Å": {"Ti133": "O109 1.78, O139 1.83, O127 1.96, O128 1.97, O123 2.03", "Ti136": "O112 1.78, O142 1.83, O127 1.96, O130 1.97, O126 2.03", "Si145": "Cl148 2.00, Cl146 2.02, Cl147 2.04, Cl149 2.04", "Cl147": "Si145 2.04", "Cl149": "Si145 2.04"}, "bader_charges_e": {"Ti133": 2.27, "Ti136": 2.27, "Si145": 2.9, "Cl147": -0.71, "Cl149": -0.71, "sum over the atoms from the gas": 0.04}, "gap_eV": {"r²SCAN+rVV10": 2.88, "HSE06-D3(BJ)": 4.03}, "dipole_e_Å": 0.26}, {"state": "the path's start", "is": "a minimum", "energy_eV": -0.56, "lengths_Å": {"Si145–O139": 3.21, "Cl147–Ti133": 2.93, "Si145–Cl147": 2.05, "O139–Ti133": 1.83}}, {"state": "the saddle", "is": "a saddle", "energy_eV": -0.38, "lengths_Å": {"Si145–O139": 2.35, "Cl147–Ti133": 2.79, "Si145–Cl147": 2.1, "O139–Ti133": 1.87}, "angles_deg": {"Cl147–Si145–O139": 76, "Ti133–O139–Si145": 119, "Si145–Cl147–Ti133": 95, "O139–Ti133–Cl147": 69}, "bonded_neighbours_Å": {"Ti133": "O109 1.79, O139 1.87, O127 1.97, O128 1.97, O123 2.01, Cl147 2.79", "O139": "Ti115 1.86, Ti133 1.87", "Si145": "Cl146 2.04, Cl148 2.04, Cl149 2.06, Cl147 2.10", "Cl147": "Si145 2.10, Ti133 2.79"}, "bader_charges_e": {"Ti133": 2.29, "O139": -1.13, "Si145": 2.89, "Cl147": -0.71, "sum over the atoms from the gas": 0.02}, "gap_eV": {"r²SCAN+rVV10": 2.88, "HSE06-D3(BJ)": 3.96}, "dipole_e_Å": -0.22}, {"state": "the path's end", "is": "a minimum", "energy_eV": -1.63, "lengths_Å": {"Si145–O139": 1.61, "Cl147–Ti133": 2.25, "Si145–Cl147": 3.67, "O139–Ti133": 2.22}, "bonded_neighbours_Å": {"Ti133": "O123 1.89, O127 1.96, O128 1.96, O109 2.00, O139 2.22, Cl147 2.25", "O139": "Si145 1.61, Ti115 2.08, Ti133 2.22", "Si145": "O139 1.61, Cl149 2.00, Cl146 2.07, Cl148 2.07", "Cl147": "Ti133 2.25"}, "bader_charges_e": {"Ti133": 2.3, "O139": -1.49, "Si145": 2.99, "Cl147": -0.55, "sum over the atoms from the gas": 0.27}, "gap_eV": {"r²SCAN+rVV10": 2.46, "HSE06-D3(BJ)": 3.46}, "dipole_e_Å": -0.12, "other_bonds_since_the_reactants": "Ti135–Cl148 and Ti138–Cl146 formed"}]}, "structures": {"about": "Positions in Å of the reacting groups and the atoms that hold them, with the vacuum along +z. The slab is periodic in its plane, so two bonded atoms may be printed a cell apart. The minima and saddles are r²SCAN+rVV10's.", "the path's start": "O109 1.89 1.97 16.44; Ti115 1.89 3.80 17.38; O123 1.89 -0.93 17.39; O127 -0.02 0.53 18.12; O128 3.79 0.53 18.12; Ti133 1.89 1.02 17.96; Ti135 3.77 6.15 17.93; Ti138 0.00 6.15 17.93; O139 1.89 2.64 18.80; Si145 1.91 1.68 21.87; Cl146 0.25 2.77 21.53; Cl147 1.87 -0.01 20.70; Cl148 3.59 2.72 21.49; Cl149 1.92 1.04 23.78", "the saddle": "O109 1.89 1.98 16.46; Ti115 1.89 3.86 17.34; O123 1.89 -0.90 17.42; O127 -0.02 0.55 18.13; O128 3.79 0.55 18.13; Ti133 1.89 1.04 17.98; Ti135 3.78 6.16 17.96; Ti138 -0.01 6.16 17.96; O139 1.88 2.72 18.80; Si145 1.89 2.84 21.15; Cl146 0.16 3.87 20.80; Cl147 1.89 0.78 20.76; Cl148 3.60 3.88 20.79; Cl149 1.90 2.72 23.20", "the path's end": "O109 1.89 2.10 16.62; Ti115 1.89 3.90 17.21; O123 1.89 -0.80 17.36; O127 -0.05 0.60 18.08; O128 3.82 0.60 18.08; Ti133 1.89 0.89 18.21; Ti135 3.78 6.21 17.98; Ti138 0.00 6.21 17.98; O139 1.90 2.94 19.05; Si145 1.90 3.78 20.42; Cl146 0.23 4.99 20.54; Cl147 1.88 0.11 20.32; Cl148 3.56 5.01 20.53; Cl149 1.92 2.78 22.16"}, "notes_on_the_results": {"doubts": ["One of the potential's lowest adsorbed complexes reacted as DFT relaxed it, by this step or another, so there may be a way with no barrier, or a deeper well before the saddle."]}, "run_times": ["search for the step's paths with the learned potential PET-MAD and D3(BJ) (149 atoms): 6,420 s on 16 vCPUs (AMD EPYC).", "first guesses at the step's saddles with the learned potential PET-MAD and D3(BJ) (149 atoms): 775 s on 16 vCPUs (AMD EPYC).", "searches for saddles and their ends with a learned potential, and not DFT, 2 runs (149 atoms): 8 to 483 s each on one shared H100.", "relaxations with a learned potential, and not DFT, 2 runs (149 atoms): 25 to 43 s each on one shared H100.", "checks of the proposed structures with the learned potential PET-MAD and D3(BJ), 2 runs (149 atoms): 23 to 41 s each on 8 vCPUs (Intel Xeon).", "r²SCAN+rVV10 relaxation in VASP, with the learned potential PET-MAD choosing the steps, 10 runs (144 to 149 atoms): 728 to 1,940 s each on 32 vCPUs (AMD EPYC, Intel Xeon).", "r²SCAN+rVV10 single point in VASP, after a rough start in RPBE, 13 runs (144 to 149 atoms): 430 to 1,087 s each on 32 vCPUs (AMD EPYC, Intel Xeon).", "r²SCAN+rVV10 relaxation of a molecule in VASP, with the learned potential PET-MAD choosing the steps (5 atoms): 163 s on 8 vCPUs (AMD EPYC).", "r²SCAN+rVV10 single point of a molecule in VASP, after a rough start in RPBE (5 atoms): 91 s on 8 vCPUs (AMD EPYC).", "r²SCAN+rVV10 search for saddles and their ends in VASP, with the learned potential PET-MAD choosing the steps, 3 runs (149 atoms): 7,621 to 21,315 s each on 32 vCPUs (AMD EPYC).", "search for the lowest product with the learned potential PET-MAD and D3(BJ) (149 atoms): 479 s on 16 vCPUs (AMD EPYC).", "rev-vdW-DF2 single point of a molecule in VASP, after a rough start in RPBE (5 atoms): 49 s on 8 vCPUs (AMD EPYC).", "RPBE single point of a molecule in VASP, after a rough start in RPBE (5 atoms): 23 s on 8 vCPUs (Intel Xeon).", "HSE06-D3(BJ) single point of a molecule in VASP, after a rough start in RPBE (5 atoms): 42 s on 8 vCPUs (AMD EPYC).", "rev-vdW-DF2 single point in VASP, after a rough start in RPBE, 4 runs (144 to 149 atoms): 342 to 830 s each on 16 vCPUs (AMD EPYC).", "RPBE single point in VASP, after a rough start in RPBE, 4 runs (144 to 149 atoms): 541 to 807 s each on 16 vCPUs (AMD EPYC).", "HSE06-D3(BJ) single point in VASP, after a rough start in RPBE, 4 runs (144 to 149 atoms): 2,214 to 7,907 s each on 32 vCPUs (AMD EPYC, Intel Xeon).", "r²SCAN+rVV10 force constants by finite differences in VASP, 4 runs (144 to 149 atoms): 7,213 to 18,521 s each on 32 vCPUs (AMD EPYC).", "r²SCAN+rVV10 force constants by finite differences in VASP (5 atoms): 1,068 s on 8 vCPUs (Intel Xeon)."]}